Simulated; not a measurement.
{"formula": "Cd2SnGeP4", "space_group": "I-4", "property": "refractive index and optical absorption", "method": {"name": "r²SCAN by independent particles, moved to HSE06's gap, without excitons, local fields, phonons or spin–orbit coupling", "program": "dft", "known_error": "In our tests on 54 crystals with direct gaps over 1.2 eV, it missed the refractive index measured below the gap by 3% on average, while Abbe numbers were about a quarter too high, and absorption near the edge was often only half the measured."}, "notes": ["The onsets share the error of HSE06's gap. In our tests on 150 semiconductors to which it gave 1 to 4 eV, HSE06 missed the measured gap by 0.3 eV on average, and was up to about 1 eV too narrow in ionic ones."], "caution": "Some of these results are doubtful; see the notes after them.", "structure": {"cell": {"a": 5.844, "c": 11.229}, "sites": [["Cd", "2a", 0, 0, 0], ["Cd", "2c", 0, 0.5, 0.25], ["Sn", "2b", 0, 0, 0.5], ["Ge", "2d", 0, 0.5, 0.75], ["P", "8g", 0.2293, 0.2649, 0.6309]], "relaxed_in": "r²SCAN", "starting_structure": "a calculated one from the Open Quantum Materials Database"}, "values": {"refractive_index_at_long_wavelengths": 3.17, "electronic_permittivity": 10.1, "refractive_index_at_589_nm": 3.77, "refractive_index_at_589_nm_by_polarisation": {"across c": 3.76, "along c": 3.8}, "birefringence_at_long_wavelengths": 0.017, "birefringence_at_589_nm": 0.044, "abbe_number": null, "onset_of_direct_absorption_at_1_per_μm_eV": 1.55, "onset_above_band_gap_eV": 0.15, "onset_of_direct_absorption_at_10_per_μm_eV": 2.4, "direct_absorption_at_589_nm_per_μm": 5.2, "efficiency_of_an_ideal_solar_cell_0.5_μm_thick_by_direct_absorption_percent": 28.6}, "ground_state": {"method": "r²SCAN", "program": "dft", "energy_above_hull_meV_per_atom": 4, "magnetic_order": "none"}, "notes_on_the_results": {"notes": ["Every transition is moved up by 0.39 eV, which makes the least direct gap 1.40 eV, as in HSE06. That is also its band gap.", "The transition across r²SCAN's least direct gap, at Γ, is allowed: its Kane energy 2|p|²/m is 4.0 eV, as a mean over polarisations (0.00 across c and 12 along c). Another strong transition lies only 0.14 eV higher, and isn't counted.", "Some polarisation reaches 1 per μm at 1.44 eV, and at 1.58 eV all of them do, a spread of 0.14 eV. By axis, it is first reached at 1.58 eV across c and 1.44 eV along c.", "Up to 8 eV, the mean ε₂, smoothed, has peaks of 11 at 2.8 eV and 15 at 4.9 eV.", "Light of 589 nm lies above the direct gap, so the index there is the real part of a complex one, which we haven't tested and which can change fast with the wavelength. The mean index rises by 0.7425 from 656 to 486 nm, for an Abbe number of 3.7, which doesn't count, since the crystal absorbs at or near those wavelengths.", "Sunlight (AM1.5G) offers 32.8 mA/cm² above the band gap of 1.40 eV, of which a film 500 nm thick on a mirror, with no reflection at its front, absorbs 28.2. With only the radiative loss of a perfect absorber with that gap, a film's efficiency would be 28.6%.", "The remaining notes are on the crystal's structure and ground state.", "At its size, the gap in r²SCAN is typically 20 to 40% too narrow, by our tests, and can be under half the real one."]}, "run_times": {"this_property": ["HSE06 single point with band energies (8 atoms, 75 k-points, bands at 3 k-points): 52 s on 16 vCPUs (AMD EPYC).", "r²SCAN single point with independent-particle optics, 2 runs (8 atoms, 5×5×5 k-mesh): 13 s (1 k-point for the optics, 13 empty bands) and 82 s (36 empty bands) on 4 vCPUs (AMD EPYC).", "Together these used 20 vCPU-minutes."]}}